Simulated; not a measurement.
{"series": "Crystals in P-62m with 3 Hf, 1+2 Si and 3 X in the primitive cell: Hall coefficients", "what_changes": "the element X, and at times its site or the structure's type", "about": "These values are gathered from the members' own records, and the series may have further members that aren't given here. A pair of members is compared in the methods that have both. The methods disagree on it if two put it in opposite orders, each by more than any stated margin, and it's otherwise too close to tell if one is within that margin. Signs are counted likewise. A percentage is null where the mean size is within the margin. Agreement between methods doesn't show that they're right.", "quantities": [{"quantity": "the mean weak-field Hall coefficient at 295 K, for equal mean free paths, in 1e-10 m³/C", "methods_and_checks": ["Plane-wave PAW DFT, on perfect crystals at zero pressure, some of which may really be disordered, or stable only at another pressure or temperature. The main method is r²SCAN. Every method takes the main one's 0 K lattice. The transport is semiclassical, and the scattering isn't calculated: all states are assumed to have equal paths. The mean is a third of the Hall tensor's trace, and is negative for electrons. Our Hall coefficients missed their lab check, which was fixed beforehand for equal paths. In 15 nonmagnetic compounds at room temperature, two of them silicides and none an aluminide, the main method's differed from the measured ones by a median 59%, with one sign wrong, and 5 of 14 elements' signs were wrong too. For equal times the compounds' differed by 57%, with no sign wrong. With the phonons' own scattering they differed by 39%, with no sign wrong, in the 14 that gave a value. Most of the measurements are of films or were read off figures, and three doubtful ones were left out. Other studies of three of our worst misses, which we looked for only afterwards, differ from those used by up to tenfold and lie nearer to ours, so these figures may overstate our errors up to twofold."], "members": [{"member": "HfRuSi (P-62m)", "note": "In HSE06 the program warned of a possible lower state, with a gap or unpaired spins, though true metals can get that warning too. None was searched for. In r²SCAN its ρλ differs 6.7-fold between directions, so a polycrystal's Hall coefficient can lie far from this mean.", "r²SCAN": -4.57, "PBEsol": -3.76, "LAK": -5.1, "HSE06": -6.2, "r²SCAN with spin–orbit coupling": -4.7}, {"member": "HfReSi (P-62m)", "note": "In HSE06 the program warned of a possible lower state, with a gap or unpaired spins, though true metals can get that warning too. None was searched for. In r²SCAN its ρλ differs 3-fold between directions, so a polycrystal's Hall coefficient can lie far from this mean.", "r²SCAN": 18.2, "PBEsol": 18.9, "LAK": 17.3, "HSE06": 14.7, "r²SCAN with spin–orbit coupling": 13.8}, {"member": "HfOsSi (P-62m)", "note": "In HSE06 the program warned of a possible lower state, with a gap or unpaired spins, though true metals can get that warning too. None was searched for. For a field along at least one axis, the Hall coefficient's sign depends on the scattering. In r²SCAN its ρλ differs 4.9-fold between directions, so a polycrystal's Hall coefficient can lie far from this mean.", "r²SCAN": -5.84, "PBEsol": -5.36, "LAK": -6.24, "HSE06": -8.09, "r²SCAN with spin–orbit coupling": -4.52}], "agreement": {"margin": 0.05, "all methods": {"on_each_member's_sign": {"agree": 3, "disagree": 0}, "on_each_pair's_order": {"agree": 2, "disagree": 1}}, "PBEsol against r²SCAN": {"on_each_member's_sign": {"agree": 3, "disagree": 0}, "on_each_pair's_order": {"agree": 3, "disagree": 0}, "mean_difference": 0.663, "mean_absolute_difference_as_percent_of_the_mean_size": 7.0, "mean_absolute_difference_in_changes_between_members_as_percent_of_their_mean_size": 1.4}, "LAK against r²SCAN": {"on_each_member's_sign": {"agree": 3, "disagree": 0}, "on_each_pair's_order": {"agree": 3, "disagree": 0}, "mean_difference": -0.61, "mean_absolute_difference_as_percent_of_the_mean_size": 6.4, "mean_absolute_difference_in_changes_between_members_as_percent_of_their_mean_size": 2.1}, "HSE06 against r²SCAN": {"on_each_member's_sign": {"agree": 3, "disagree": 0}, "on_each_pair's_order": {"agree": 3, "disagree": 0}, "mean_difference": -2.46, "mean_absolute_difference_as_percent_of_the_mean_size": 25.8, "mean_absolute_difference_in_changes_between_members_as_percent_of_their_mean_size": 7.8}, "r²SCAN with spin–orbit coupling against r²SCAN": {"on_each_member's_sign": {"agree": 3, "disagree": 0}, "on_each_pair's_order": {"agree": 2, "disagree": 1}, "mean_difference": -1.07, "mean_absolute_difference_as_percent_of_the_mean_size": 20.4, "mean_absolute_difference_in_changes_between_members_as_percent_of_their_mean_size": 23.8}}}, {"quantity": "the mean weak-field Hall coefficient at 295 K, for equal relaxation times, in 1e-10 m³/C", "methods_and_checks": ["Plane-wave PAW DFT, on perfect crystals at zero pressure, some of which may really be disordered, or stable only at another pressure or temperature. The main method is r²SCAN. Every method takes the main one's 0 K lattice. The transport is semiclassical, and the scattering isn't calculated: all states are assumed to have equal times. The mean is a third of the Hall tensor's trace, and is negative for electrons. Our Hall coefficients missed their lab check, which was fixed beforehand for equal paths. In 15 nonmagnetic compounds at room temperature, two of them silicides and none an aluminide, the main method's differed from the measured ones by a median 59%, with one sign wrong, and 5 of 14 elements' signs were wrong too. For equal times the compounds' differed by 57%, with no sign wrong. With the phonons' own scattering they differed by 39%, with no sign wrong, in the 14 that gave a value. Most of the measurements are of films or were read off figures, and three doubtful ones were left out. Other studies of three of our worst misses, which we looked for only afterwards, differ from those used by up to tenfold and lie nearer to ours, so these figures may overstate our errors up to twofold."], "members": [{"member": "HfRuSi (P-62m)", "note": "In HSE06 the program warned of a possible lower state, with a gap or unpaired spins, though true metals can get that warning too. None was searched for. In r²SCAN its ρλ differs 6.7-fold between directions, so a polycrystal's Hall coefficient can lie far from this mean.", "r²SCAN": -3.44, "PBEsol": -3.24, "LAK": -3.35, "HSE06": -3.77, "r²SCAN with spin–orbit coupling": -3.45}, {"member": "HfReSi (P-62m)", "note": "In HSE06 the program warned of a possible lower state, with a gap or unpaired spins, though true metals can get that warning too. None was searched for. In r²SCAN its ρλ differs 3-fold between directions, so a polycrystal's Hall coefficient can lie far from this mean.", "r²SCAN": 13.6, "PBEsol": 14.0, "LAK": 12.6, "HSE06": 11.3, "r²SCAN with spin–orbit coupling": 9.5}, {"member": "HfOsSi (P-62m)", "note": "In HSE06 the program warned of a possible lower state, with a gap or unpaired spins, though true metals can get that warning too. None was searched for. For a field along at least one axis, the Hall coefficient's sign depends on the scattering. In r²SCAN its ρλ differs 4.9-fold between directions, so a polycrystal's Hall coefficient can lie far from this mean.", "r²SCAN": -4.42, "PBEsol": -4.39, "LAK": -4.64, "HSE06": -5.95, "r²SCAN with spin–orbit coupling": -5.2}], "agreement": {"margin": 0.05, "all methods": {"on_each_member's_sign": {"agree": 3, "disagree": 0}, "on_each_pair's_order": {"agree": 3, "disagree": 0}}, "PBEsol against r²SCAN": {"on_each_member's_sign": {"agree": 3, "disagree": 0}, "on_each_pair's_order": {"agree": 3, "disagree": 0}, "mean_difference": 0.21, "mean_absolute_difference_as_percent_of_the_mean_size": 2.9, "mean_absolute_difference_in_changes_between_members_as_percent_of_their_mean_size": 2.1}, "LAK against r²SCAN": {"on_each_member's_sign": {"agree": 3, "disagree": 0}, "on_each_pair's_order": {"agree": 3, "disagree": 0}, "mean_difference": -0.377, "mean_absolute_difference_as_percent_of_the_mean_size": 6.1, "mean_absolute_difference_in_changes_between_members_as_percent_of_their_mean_size": 6.0}, "HSE06 against r²SCAN": {"on_each_member's_sign": {"agree": 3, "disagree": 0}, "on_each_pair's_order": {"agree": 3, "disagree": 0}, "mean_difference": -1.39, "mean_absolute_difference_as_percent_of_the_mean_size": 19.4, "mean_absolute_difference_in_changes_between_members_as_percent_of_their_mean_size": 10.9}, "r²SCAN with spin–orbit coupling against r²SCAN": {"on_each_member's_sign": {"agree": 3, "disagree": 0}, "on_each_pair's_order": {"agree": 3, "disagree": 0}, "mean_difference": -1.63, "mean_absolute_difference_as_percent_of_the_mean_size": 22.8, "mean_absolute_difference_in_changes_between_members_as_percent_of_their_mean_size": 22.7}}}, {"quantity": "the transverse magnetoresistance at 295 K, in 10 T and for a path of 10 nm, in %", "methods_and_checks": ["Plane-wave PAW DFT, on perfect crystals at zero pressure, some of which may really be disordered, or stable only at another pressure or temperature. The main method is r²SCAN. Every method takes the main one's 0 K lattice. The transport is semiclassical, and the scattering isn't calculated: all states are assumed to have equal paths. It's a mean over three axes at right angles, and has no lab check."], "members": [{"member": "HfRuSi (P-62m)", "note": "In HSE06 the program warned of a possible lower state, with a gap or unpaired spins, though true metals can get that warning too. None was searched for.", "r²SCAN": 1.8, "PBEsol": 1.8, "LAK": 1.8, "HSE06": 1.7, "r²SCAN with spin–orbit coupling": 1.7}, {"member": "HfReSi (P-62m)", "note": "In HSE06 the program warned of a possible lower state, with a gap or unpaired spins, though true metals can get that warning too. None was searched for.", "r²SCAN": 1.1, "PBEsol": 1.3, "LAK": 1.0, "HSE06": 0.76, "r²SCAN with spin–orbit coupling": 1.7}, {"member": "HfOsSi (P-62m)", "note": "In HSE06 the program warned of a possible lower state, with a gap or unpaired spins, though true metals can get that warning too. None was searched for.", "r²SCAN": 1.6, "PBEsol": 1.7, "LAK": 1.5, "HSE06": 1.3, "r²SCAN with spin–orbit coupling": 2.1}], "agreement": {"margin": 0.01, "all methods": {"on_each_member's_sign": {"agree": 3, "disagree": 0}, "on_each_pair's_order": {"agree": 1, "disagree": 1, "too_close_to_tell": 1}}, "PBEsol against r²SCAN": {"on_each_member's_sign": {"agree": 3, "disagree": 0}, "on_each_pair's_order": {"agree": 3, "disagree": 0}, "mean_difference": 0.1, "mean_absolute_difference_as_percent_of_the_mean_size": 6.7, "mean_absolute_difference_in_changes_between_members_as_percent_of_their_mean_size": 28.6}, "LAK against r²SCAN": {"on_each_member's_sign": {"agree": 3, "disagree": 0}, "on_each_pair's_order": {"agree": 3, "disagree": 0}, "mean_difference": -0.0667, "mean_absolute_difference_as_percent_of_the_mean_size": 4.4, "mean_absolute_difference_in_changes_between_members_as_percent_of_their_mean_size": 14.3}, "HSE06 against r²SCAN": {"on_each_member's_sign": {"agree": 3, "disagree": 0}, "on_each_pair's_order": {"agree": 3, "disagree": 0}, "mean_difference": -0.247, "mean_absolute_difference_as_percent_of_the_mean_size": 16.4, "mean_absolute_difference_in_changes_between_members_as_percent_of_their_mean_size": 34.3}, "r²SCAN with spin–orbit coupling against r²SCAN": {"on_each_member's_sign": {"agree": 3, "disagree": 0}, "on_each_pair's_order": {"agree": 1, "disagree": 1, "too_close_to_tell": 1}, "mean_difference": 0.333, "mean_absolute_difference_as_percent_of_the_mean_size": 26.7, "mean_absolute_difference_in_changes_between_members_as_percent_of_their_mean_size": 100.0}}}]}